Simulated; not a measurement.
{"formula": "SrV4O9", "space_group": "P4/n", "property": "magnetic ordering temperature, exchange couplings and magnons", "method": {"name": "r²SCAN+U (U = 1 eV on V) fit to collinear orders' energies, with a classical Monte Carlo", "program": "The DFT code and UppASD 6.0.2", "known_error": "On oxides and fluorides with a U it was mostly too low, and came within a quarter of the measured ordering temperature for 7 of 9 in our first test but only 1 of 11 in a second, where it gave 0.1 to 2 times the measured one, and it was far too high for a ferromagnetic iodide."}, "notes": ["These values belong to the calculated collinear order, which may well not be the real one, and another order would have others.", "The couplings are from the energies of collinear orders, with the relaxed crystal held. 23 runs were made, in cells of up to 56 atoms. The k-meshes have 12 to 27 points.", "The model leaves out anisotropy, which can hold a collinear order against a small gain.", "The Curie–Weiss temperature is much rougher than an ordering temperature, and can have the wrong sign where couplings compete.", "A coupling's neighbours are the number of such pairs that an atom of its first site has, on average.", "With the same couplings, quantum spins S would have mean-field and Curie–Weiss temperatures (S + 1)/S times as large as these classical ones.", "With a U the couplings and magnons may still be too strong. Classical spins order too low, which can hide that in the temperature.", "The remaining notes are on the crystal's structure and ground state.", "r²SCAN+U can choose the wrong magnetic order, or give one to a crystal that really has none.", "A U can give moments to a compound with one d electron that really has none, as it does the metal SrVO₃, and VO₂, whose ions really pair."], "caution": "Some of these results are doubtful; see the notes after them.", "structure": {"origin_choice": 2, "cell": {"a": 8.353, "c": 5.32}, "sites": [["Sr", "2c", 0.25, 0.25, 0.3542], ["V", "8g", 0.0374, 0.6588, 0.1208], ["O", "2a", 0.25, 0.75, 0], ["O", "8g", 0.0069, 0.6736, 0.4181], ["O", "8g", 0.042, 0.1426, 0.031]], "relaxed_in": "r²SCAN+U (U = 1 eV on V)", "starting_structure": "a measured one from the Crystallography Open Database"}, "values": {"neel_temperature_K": null, "mean_field_temperature_K": null, "curie_weiss_temperature_K": -3.2, "model_keeps_the_order": false, "magnon_bandwidth_meV": null, "mean_spins_with_what_they_induce_μB": {"V": 1.0}, "chief_couplings": [{"pair": "V–V", "distance_Å": 3.02, "neighbours": 1, "spins": "parallel", "J_meV": 4.42}, {"pair": "V–V", "distance_Å": 3.02, "neighbours": 2, "spins": "opposed", "J_meV": 1.11}, {"pair": "V–V", "distance_Å": 3.56, "neighbours": 2, "spins": "opposed", "J_meV": -2.97}, {"pair": "V–V", "distance_Å": 3.86, "neighbours": 1, "spins": "parallel", "J_meV": -0.95}, {"pair": "V–V", "distance_Å": 4.87, "neighbours": 2, "spins": "opposed", "J_meV": 0.08}, {"pair": "V–V", "distance_Å": 4.87, "neighbours": 1, "spins": "parallel", "J_meV": 0.04}, {"pair": "V–V", "distance_Å": 5.04, "neighbours": 1, "spins": "parallel", "J_meV": -0.35}, {"pair": "V–V", "distance_Å": 5.44, "neighbours": 2, "spins": "opposed", "J_meV": -0.13}, {"pair": "V–V", "distance_Å": 5.88, "neighbours": 1, "spins": "parallel", "J_meV": -0.13}, {"pair": "V–V", "distance_Å": 6.04, "neighbours": 2, "spins": "parallel", "J_meV": -0.02}]}, "ground_state": {"method": "r²SCAN+U", "program": "dft", "energy_above_hull_meV_per_atom": 17, "magnetic_order": "antiferromagnetic"}, "notes_on_the_results": {"notes": ["They are fitted to E = −Σ J e·e over pairs of unit vectors, so a positive J favours parallel spins. There are 16 couplings, out to 7.0 Å, which take in those of longer bonds. Of the couplings, 6 are too small to tell from none, and taken as none. The fit has no separate term for one bond within that reach. The fit misses the energies by 0.04 meV per spin, where those energies span 11 meV per spin.", "All of one atom's couplings add up to: V +6.78 meV. In such a sum each counts as positive where it favours this order. In the model, parallel spins lie 3.8 meV per spin above this order, with the structure held.", "Cooled in UppASD, the model ends in a spiral or canted state, 0.54 meV per spin below this order. That gain is 13.8% of the cooled state's energy. In that state the V–V pairs at 3.02 Å that are opposed in this order have a mean cosine of −0.01, and the V–V pairs at 3.86 Å that are parallel in this order have a mean cosine of −0.98.", "In a classical Monte Carlo (UppASD) the cooled state orders at 4.0 K, against 30 K in mean field. Since that state isn't the collinear order that was calculated, neither of its temperatures is given as a value. Its layers or chains are hardly coupled, or their couplings cancel, and a lone layer or chain of such spins never quite orders. So the Monte Carlo's figure is only an estimate: the temperature at which the order spreads across the finite sample that was simulated, or across one of its layers. Whether and where the real crystal orders would depend on its anisotropy and on quantum fluctuations, which are left out."]}, "run_times": {"this_property": ["r²SCAN+U single point, 20 runs (spin-polarised): from 13 s (28 atoms, 24 k-points) to 1.8 min (56 atoms, 3×3×3 k-mesh) on 16 vCPUs, summing to 14 min.", "r²SCAN+U single point, 3 runs (28 atoms, 24 k-points, spin-polarised): 38 to 55 s each on 4 vCPUs (AMD EPYC), summing to 2.4 min.", "UppASD, classical Heisenberg Monte Carlo temperature scan with the model's ground state (8 spins and 60 couplings per cell, supercells of some thousands of spins): 34 s on 16 vCPUs (Intel Xeon).", "Together these used 4.1 vCPU-hours."]}}